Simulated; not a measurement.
{"formula": "Ca3Mg2", "space_group": "P4/mbm", "property": "optical response and colour of a metal", "method": {"name": "r²SCAN", "program": "dft", "known_error": "In our tests on 21 metals, its reflectance near 633 nm missed the measured one by 4 percentage points in the median, but by 19 to 28 in copper, TiN and AuAl₂, and in an earlier test by 38 in VN."}, "notes": ["The spectrum is that of independent particles, without local fields or spin–orbit coupling. The free electrons' damping isn't calculated, but taken as 0.1 eV. The transitions between bands are smeared by 0.1 eV, and their lifetimes, which would smooth peaks and dips, are left out.", "A reflectance is a flat surface's at normal incidence, and the colour is that of its mirror reflection in daylight. They and ε are means over polarisations. The film is free-standing and has that mean ε, and the sunlight is AM1.5G. The sphere is far smaller than the wavelength, and a value for a range is a mean over photon energy.", "The lowest plasmon is taken as the first energy at which ε₁ rises through zero with an ε₂ under 2, or under 5 if that zero is sharp. The strongest peak of energy loss can lie far higher. Over 8 eV ε₁ often grazes zero, so the plasmon can be many eV wide, and another zero could have counted. Its energy hasn't been tested against measurement."], "structure": {"cell": {"a": 9.227, "c": 4.108}, "sites": [["Ca", "2a", 0, 0, 0], ["Ca", "4h", 0.1693, 0.6693, 0.5], ["Mg", "4g", 0.3764, 0.8764, 0]], "relaxed_in": "r²SCAN", "starting_structure": "a calculated one from the Alexandria database"}, "values": {"unscreened_plasma_energy_of_free_electrons_eV": 4.52, "least_unscreened_plasma_energy_over_polarisations_eV": 4.42, "polarisation_of_plasmon_and_onset": "none, as they are those of the mean ε", "lowest_plasmon_eV": 9.31, "interband_onset_eV": null, "reflectance_percent": {"450 nm": 67, "550 nm": 82, "633 nm": 83, "650 nm": 84}, "permittivity_at_633_nm": {"ε1": -10, "ε2": 3.4}, "interband_ε2": {"0.5 eV": 69, "0.75 eV": 50, "1 eV": 18, "1.25 eV": 8.5, "1.5 eV": 5.0, "2 eV": 3.1, "3 eV": 1.9, "5 eV": 3.2}, "plasmonic_quality_−ε1/ε2_at_633_nm": 3.0, "colour_CIELAB": {"L*": 92, "a*": -3, "b*": 10, "C*": 11}, "sunlight_absorbed_by_an_opaque_piece_percent": 18, "daylight_through_a_10_nm_film_percent": 65, "width_of_hyperbolic_range_eV": 0.0, "absorption_of_a_small_sphere_in_water_um2_per_um3": {"400 to 700 nm": 74, "700 to 1350 nm": 2.7}, "mean_interband_ε2_from_800_to_2500_nm": 27}, "ground_state": {"method": "r²SCAN", "program": "dft", "energy_above_hull_meV_per_atom": 51, "magnetic_order": "none"}, "notes_on_the_results": {"notes": ["The free electrons' plasma energy is 4.52 eV (4.4 across c and 4.7 along c). With the transitions between bands, the lowest plasmon lies at 9.31 eV, where the mean ε₁ rises through zero and ε₂, with the free electrons' part, is 0.12.", "Up to 8 eV, the mean ε₂ of the transitions between bands has a local peak of 3.3 at 4.9 eV. It is already over 1 at 0.3 eV, the lowest energy that is looked at, so no onset is given. A clear window, in which it stays under 1 just above the plasmon, is looked for only where the plasmon lies under 5 eV.", "At 633 nm, depending on the polarisation, it reflects 82% across c and 85% along c, a contrast of 3 points.", "Between 0.5 and 5 eV, a small sphere of it in water absorbs with its most prominent peak at 2.87 eV, where its cross-section for each volume is 151 μm² per μm³ and ε is −3.5 + 1.6i for the polarisation that absorbs most. The sphere's plasmon needs ε₁ near −3.5 and a small ε₂.", "From 4.37 eV to 4.84 eV, ε₁ is negative for one polarisation and positive for another. But to count as hyperbolic it has to be larger in size than ε₂ in both, and no such range is 0.05 eV wide. Within that stretch it comes nearest at 4.64 eV, where ε is −0.70 + 3.1i across c and 0.60 + 2.9i along c."]}, "run_times": {"this_property": ["r²SCAN single point with independent-particle optics (10 atoms, 192 k-points, 96-point k-mesh for the optics, 175 bands, k·p interpolation between the k-points): 1.9 min on 4 vCPUs (AMD EPYC)."]}}